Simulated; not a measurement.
{"formula": "YPtCuSi2", "space_group": "I-4m2", "property": "orbital make-up of the electronic states", "method": {"name": "r²SCAN, with Löwdin's projections of the states", "program": "our DFT code", "known_error": "In our tests on 61 crystals, our DFT code and VASP agreed within 0.05 eV on a centre and 1 point on a share nine times in ten, but another choice of orbitals often changes a share by 10 to 60% of itself, and typically moves a centre by 0.1 eV, or by 0.3 for an early metal's d and 0.7 for a metal's p."}, "notes": ["Our DFT code projects the states on free atoms' orbitals, made orthogonal by Löwdin's method, and our own script averages over energy, so counts and shares are approximate.", "A shell's centre is the mean energy of the middle 80% of its filled states, over all its element's atoms, and its marks are the means around their 10% and 90% points. Its count includes its share of the bonds, so a formally empty shell has one too.", "Energies are from the Fermi level, and states are counted down to −12 eV, or −17 for Y 4d and Si 3p. A shell may have gaps between its marks, so its centre is a mean and needn't be a level. Weight in a distant band can pull a mark far out, and the centre too.", "Densities of states are of both spins, and are converged to about 5%, except beside narrow peaks and in dips. Those at the Fermi level are averaged over about 0.1 eV, so beside a steep edge they take in its tail.", "The rest of the states lies in shells that aren't named, such as most elements' outer s, or in no orbital, as between the atoms. Most metals' empty p shells aren't projected on, so their neighbours' counts and shares take in part of that weight.", "The d shell of Y is wide enough to take in part of the neighbours' states, so its weight in the filled states and at the Fermi level can be too high.", "These states are calculated without spin–orbit coupling, which would split Pt 5d."], "values": {"filled_shells": {"Y 4d": {"electrons_per_atom": 2.2, "centre_eV": -2.84, "lower_mark_eV": -8.3, "upper_mark_eV": -0.4}, "Pt 5d": {"electrons_per_atom": 9.0, "centre_eV": -4.34, "lower_mark_eV": -6.3, "upper_mark_eV": -1.8}, "Cu 3d": {"electrons_per_atom": 9.7, "centre_eV": -3.59, "lower_mark_eV": -4.8, "upper_mark_eV": -2.4}, "Si 3p": {"electrons_per_atom": 3.1, "centre_eV": -3.97, "lower_mark_eV": -7.2, "upper_mark_eV": -0.9}}, "states_at_the_fermi_level_per_eV_per_atom": 0.31, "mean_states_per_eV_per_atom_in_ranges_from_the_fermi_level": {"−1.5 to 0 eV": 0.5, "−0.3 to 0 eV": 0.35, "0 to 0.3 eV": 0.3, "0 to 1.5 eV": 0.23}, "shares_at_the_fermi_level_percent": {"Si 3p": 32, "Y 4d": 30, "Pt 5d": 15, "Cu 3d": 8, "the rest": 15}, "states_at_the_fermi_level_per_eV_per_atom_of_its_element": {"Y 4d": 0.47, "Pt 5d": 0.24, "Cu 3d": 0.13, "Si 3p": 0.25}}, "structure": {"cell": {"a": 4.043, "c": 9.998}, "sites": [["Y", "2a", 0, 0, 0], ["Pt", "2c", 0, 0.5, 0.25], ["Cu", "2d", 0, 0.5, 0.75], ["Si", "4e", 0, 0, 0.3829]], "relaxed_in": "r²SCAN", "starting_structure": "a calculated one from the Alexandria database"}, "ground_state": {"method": "r²SCAN", "program": "our DFT code", "energy_above_hull_meV_per_atom": 8, "magnetic_order": "none"}, "notes_on_the_results": {"notes": ["Within 1.5 eV of the Fermi level the density of states, per eV and atom and averaged over about 0.1 eV, is highest (0.61) at −1.40 eV. Within 1.5 eV of the Fermi level it is lowest (0.16) at +1.15 eV."]}, "run_times": {"this_property": ["Our DFT code, r²SCAN single point with density of states (5 atoms, 10×10×10 k-mesh, 18×18×18 k-mesh for the density of states): 57 s on 4 vCPUs (AMD EPYC)."]}}